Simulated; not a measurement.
{"formula": "LaAsO3", "space_group": "P2_1/m", "property": "dielectric response", "method": {"name": "r²SCAN perturbation theory, at 0 K", "program": "dft", "known_error": "In our tests against measurements, in r²SCAN, electronic permittivities of main-group and closed-shell compounds were typically 4% too high (65 crystals), and static ones from 20 to 40 were 16% off (20, mostly measured at room temperature)."}, "notes": ["The indices and the reflectance, at normal incidence, hold well below the gap and above the vibrations, and the polarisability is by Clausius and Mossotti's relation. A single permittivity is a mean over directions, and the single index and the reflectance follow from the mean electronic permittivity. The principal indices are listed lowest first, and the birefringence is their spread.", "Tensors have x along a and y in the plane of a and b, and a Born tensor is that of the atom at its site's listed position, with a row for each direction of the field. An element's sites are numbered in the structure's order.", "The listed frequencies are harmonic, at Γ and transverse, with each degenerate set given once. Stability away from Γ wasn't calculated.", "The remaining notes are on the crystal's structure and ground state.", "The gap in r²SCAN is typically 20 to 30% too narrow, by our tests."], "values": {"static_permittivity": 22.7, "electronic_permittivity": 4.56, "ionic_permittivity": 18.2, "refractive_index": 2.14, "principal_refractive_indices": [2.12, 2.121, 2.164], "birefringence": 0.045, "reflectance_below_the_gap": 0.131, "electronic_polarisability_Å3_per_formula_unit": 9.19, "static_permittivity_tensor": [[17.0, 0, 1.4], [0, 34.9, 0], [1.4, 0, 16.4]], "electronic_permittivity_tensor": [[4.66, 0, 0.06], [0, 4.5, 0], [0.06, 0, 4.52]], "born_charges_e": [{"site": "La", "mean": 4.26, "tensor": [[4.32, 0, 0.07], [0, 3.94, 0], [0.01, 0, 4.52]]}, {"site": "As", "mean": 2.67, "tensor": [[2.93, 0, 0.61], [0, 2.75, 0], [0.57, 0, 2.33]]}, {"site": "O1", "mean": -2.3, "tensor": [[-3.36, 0, -0.18], [0, -1.78, 0], [-0.47, 0, -1.75]]}, {"site": "O2", "mean": -2.32, "tensor": [[-1.95, -0.27, -0.25], [-0.08, -2.46, -0.53], [-0.06, -0.15, -2.55]]}], "infrared_active_frequencies_cm-1": [79, 147, 166, 180, 239, 260, 334, 398, 438, 592, 630, 723], "permittivity_that_each_adds": [8.64, 2.6, 3.13, 0.06, 0.77, 0.65, 0.21, 0.4, 0.7, 0.44, 0.49, 0.09], "other_optical_frequencies_cm-1": [92, 105, 123, 128, 140, 191, 225, 242, 260, 368, 399, 466, 629, 641, 741], "highest_polar_longitudinal_frequency_cm-1": 762}, "structure": {"cell": {"a": 4.444, "b": 5.321, "c": 6.231, "beta": 105.59}, "sites": [["La", "2e", 0.1629, 0.25, 0.2966], ["As", "2e", 0.4223, 0.25, 0.8532], ["O", "2e", 0.8272, 0.25, 0.8797], ["O", "4f", 0.3071, 0.0031, 0.6581]], "relaxed_in": "r²SCAN", "starting_structure": "a calculated one from the Materials Project"}, "ground_state": {"method": "r²SCAN", "program": "dft", "energy_above_hull_meV_per_atom": 0, "magnetic_order": "none"}, "notes_on_the_results": {"notes": ["Of the 18.2 that the ions add to the mean permittivity, 8.64 comes from the vibration at 79 cm⁻¹ (kinetic energy 58% O, 29% La and 13% As), 3.13 from that at 166 cm⁻¹ (45% La, 29% O and 25% As) and 2.60 from that at 147 cm⁻¹ (46% La, 35% As and 19% O). The polar vibrations' mean frequency, weighted by what each adds and taken over inverse squares, is 105 cm⁻¹.", "The lowest optical vibration's kinetic energy is 58% O, 29% La and 13% As, and the highest one's 88% O and 12% As.", "The structure's symmetry forbids piezoelectricity."]}, "run_times": {"this_property": ["r²SCAN DFPT Γ-point phonons, permittivity and Born charges with their ground state (10 atoms, 60 k-points, 60-point k-mesh for the density and further k-points of its own for the field's response): 20 s on 16 vCPUs (AMD EPYC).", "r²SCAN DFPT Γ-point phonons with their ground state (10 atoms, 240 k-points): 24 s on 16 vCPUs (AMD EPYC).", "Together these used 12 vCPU-minutes."]}}